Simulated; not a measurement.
{"formula": "K3PaNp2O9", "space_group": "P-3m1", "property": "effective masses", "method": {"name": "r²SCAN without spin–orbit coupling or phonons, as the bare bands' conductivity masses, averaged over each edge's carriers at 300 K", "program": "The DFT code and BoltzTraP2 26.3.1"}, "notes": ["A carrier's mass is the harmonic mean over directions.", "The distance to the next band is the least at one k-point, among the states within 0.1 eV of the edge.", "The masses are averaged over magnetic domains.", "The moments are held in their order, which a real crystal may have lost at 300 K. Another order, even of nearly the same energy, can halve or double a heavy mass.", "In reality an actinide's 5f bands are much changed by spin–orbit coupling and by correlation, which are left out, so the figures for any edge that is made of them are only a rough guide.", "The remaining notes are on the crystal's structure and ground state.", "Few compounds of Pa have been made, so a missing competing phase is likelier than usual.", "A partly filled 5f shell has several states in r²SCAN, and a calculation can end in one that is up to 0.1 eV per atom above the lowest, with another gap and another ranking of the magnetic orders.", "The ground state's moments on neptunium are the spins alone, without the orbital moments that spin–orbit coupling brings. The real moments on neptunium, and their order, may be quite different, or they may vanish.", "r²SCAN puts the filled 5f levels of neptunium too high and the empty ones too low, so the real gap may be much wider than r²SCAN's, as it was by 1.5 to 2 eV in our tests of three dioxides.", "The ground state's two gaps alone don't show whether spin–orbit coupling has inverted the bands.", "With spin–orbit coupling a gap in r²SCAN is usually too narrow, unless the bands are inverted, so it needn't be nearer the real one than the gap without.", "r²SCAN can choose the wrong magnetic order, or give one to a crystal that really has none."], "caution": "Some of these results are doubtful; see the notes after them.", "values": {"electron_mass_mₑ": 16, "electron_masses_by_direction_mₑ": {"in the ab plane": 12, "along c": 45}, "electron_density_of_states_mass_mₑ": 15, "effective_density_of_conduction_states_at_300_K_per_cm3": 1.5e+21, "conduction_bottom_at": "A", "distance_to_the_next_conduction_band_of_its_spin_eV": 0.0, "hole_mass_mₑ": 7.4, "hole_masses_by_direction_mₑ": {"in the ab plane": 5.2, "along c": 50}, "hole_density_of_states_mass_mₑ": 6.6, "effective_density_of_valence_states_at_300_K_per_cm3": 4.3e+20, "valence_top_at": "L", "distance_to_the_next_valence_band_of_its_spin_eV": 0.54}, "structure": {"cell": {"a": 6.093, "c": 7.44}, "sites": [["K", "1a", 0, 0, 0], ["K", "2d", "1/3", "2/3", 0.3306], ["Pa", "1b", 0, 0, 0.5], ["Np", "2d", "1/3", "2/3", 0.8355], ["O", "3e", 0.5, 0, 0], ["O", "6i", 0.1677, 0.8323, 0.6693]], "relaxed_in": "r²SCAN", "starting_structure": "a calculated one from the Alexandria database"}, "ground_state": {"method": "r²SCAN", "program": "dft", "energy_above_hull_meV_per_atom": 26, "magnetic_order": "antiferromagnetic"}, "notes_on_the_results": {"notes": ["The gap of these bands, 1.00 eV, is well under HSE06's, 2.93, so their edges may be other states than the real ones, or have other shapes.", "The remaining notes are on the crystal's structure and ground state.", "In rougher runs, whose k-points may differ, another magnetic order lies only 2.4 meV per Np above the one that is given, and has a gap in r²SCAN that is about 0.4 eV narrower.", "A distortion to a lower symmetry strains the crystal by up to 0.6% and shifts atoms by up to 0.01 Å, which is averaged out in the structure that is given."], "on_the_method": {"known_error": "We have no test on magnets or on bands as narrow as its electrons' and holes', whose masses depend strongly on the functional, and whose real carriers often hop as small polarons."}}, "run_times": {"this_property": ["r²SCAN single point with band energies, 4 runs (15 atoms, 144 k-points, spin-polarised): from 81 s (bands at 303 k-points) to 3.6 min (bands at 320 k-points) on 16 vCPUs, summing to 8.9 min.", "BoltzTraP2, band interpolation and Boltzmann transport (15 atoms, 10 bands, 332 irreducible k-points): 7 s on 4 vCPUs (Intel Xeon).", "Together these used 2.4 vCPU-hours."]}}